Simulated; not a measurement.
{"formula": "TmCu3Fe4O12", "space_group": "Im-3", "property": "lattice thermal conductivity", "of": {"temperature_K": 300}, "method": {"name": "the phonons' Boltzmann equation with three-phonon, four-phonon and isotope scattering but none by spins, and wave-like tunnelling between branches, on forces from r²SCAN+U", "program": "Our DFT code, phono3py 4.13 and FourPhonon 1.3, with our own scripts for the force constants", "known_error": "In our tests near 300 K, some in PBEsol, crystals that were too anharmonic for this method or had imaginary modes came out at 0.3 to 4 times the measured value."}, "notes": ["The forces are those of the antiferromagnetic state that was calculated, at 0 K. Heat that the spins carry is left out, and so is their scattering of phonons. That scattering would lower the lattice's part, above all where the spins are disordered. In our test at 300 K, MnF₂, MnO and MnTe, and NiO and Fe₂O₃ with a U, came out at 0.7 to 1.4 times their measured conductivities, but Cr₂O₃ at 3.4 times.", "Wavevectors q are in the reciprocal axes of the conventional cell.", "Our tests of these vibrations against measurement had no crystal with a partly filled 4f shell in the core.", "The remaining notes are on the crystal's structure and ground state.", "The measured crystal that matches it was made under high pressure, and may be only metastable at normal pressure.", "Tm is calculated as trivalent, with its 4f electrons held in the core, so their moment and levels are left out. Its PAW file is pslibrary's, regenerated with an added f projector that was set by agreement with VASP.", "r²SCAN binds monovalent Cu in oxides too weakly against divalent Cu and the metal, by about 0.1 eV for each Cu atom in our test against measurement. So it makes Cu₂O unstable against CuO and Cu, though the real one is stable. Tm's empty 4f level may really lie below the conduction band, and narrow the gap.", "In our tests on oxides, the gap in r²SCAN with a U missed measured ones by 0.5 eV on average, and was about as often too wide as too narrow.", "r²SCAN+U can choose the wrong magnetic order, or give one to a crystal that really has none."], "caution": "Some of these results are doubtful; see the notes after them.", "values": {"conductivity_W_per_m_K": null}, "structure": {"cell": {"a": 7.348}, "sites": [["Tm", "2a", 0, 0, 0], ["Cu", "6b", 0, 0.5, 0.5], ["Fe", "8c", 0.25, 0.25, 0.25], ["O", "24g", 0, 0.1641, 0.3071]], "relaxed_in": "r²SCAN+U (U = 2.5 eV on Fe)", "starting_structure": "a measured one from the Crystallography Open Database"}, "ground_state": {"method": "r²SCAN+U", "program": "our DFT code", "energy_above_hull_meV_per_atom": 39, "magnetic_order_without_4f_moments": "antiferromagnetic"}, "notes_on_the_results": {"notes": ["The conductivity isn't settled, since at 300 K the calculated widths of its phonons are on average 9.8% of their frequencies, and we trust this perturbation theory only up to 8%. Without four-phonon scattering, whose calculated rates are unsure once they are so high, the mean width would be 6.1%. The fitted force constants give no imaginary phonon.", "The solution itself came to 1.47 W/(m K), as a mean over directions. That and the figures below may be far off, and count as no values. In our tests, crystals that were too anharmonic mostly came out at 0.4 to 0.9 times their measured conductivities, but CuI at 4 times. The force constants were fitted to the forces in 26 randomly displaced supercells, with Born charges found by perturbation theory in our DFT code with PBEsol+U, on the crystal as relaxed in that, with a U of 3.5 eV on Fe.", "The heat capacity is 3.20 MJ/(m³ K). In displacements as large as classical thermal motion's, the cubic forces are 14% of the harmonic ones. The strongest bonds set that figure, which says little of a loosely held atom. Over all the modes, most of which carry little heat, the phonons' widths are on average 9.8% of their frequencies, and would be 6.1% without four-phonon scattering. Four-phonon collisions make 17% of the scattering of those that carry the heat.", "Half of the heat is carried by phonons below 188 cm⁻¹, and nine tenths below 549, in a spectrum that reaches 641. Half is carried by free paths of over 0.89 nm, in modes that hold 8.3% of the heat capacity. Half is carried by phonons that are faster than 2.0 km/s, and half by those that live longer than 0.47 ps. These medians follow whichever modes still carry the heat, so more scattering can raise them.", "By frequency, in steps of 100 cm⁻¹ from zero, the shares of the heat are 32, 20, 22, 6, 3 and 13%, with 3% above 600. By branch, counted from the lowest at each wavevector, the first 6 carry 3, 2, 3, 14, 10 and 9%, and the other 54 together 60%.", "These are the 8 modes with the largest shares of the heat on this mesh of 343 wavevectors, each with its number of equivalent wavevectors, its frequency, speed and lifetime, and their joint share: branch 6 at q = (1/7, 1/7, 0), ×12, 73 cm⁻¹, 6.9 km/s, 0.41 ps, 3.4%; branch 4 at q = (1/7, 1/7, 0), ×12, 41 cm⁻¹, 4.1 km/s, 1.1 ps, 3.2%; branch 4 at q = (2/7, 1/7, 1/7), ×24, 66 cm⁻¹, 3.8 km/s, 0.82 ps, 3.1%; branch 5 at q = (2/7, 1/7, 1/7), ×24, 68 cm⁻¹, 3.8 km/s, 0.56 ps, 2.1%; branch 6 at q = (2/7, 1/7, 1/7), ×24, 119 cm⁻¹, 6.6 km/s, 0.20 ps, 2.1%; branch 5 at q = (2/7, 0, 0), ×6, 54 cm⁻¹, 4.0 km/s, 1.6 ps, 1.9%; branch 4 at q = (2/7, 2/7, 0), ×12, 75 cm⁻¹, 3.8 km/s, 1.1 ps, 1.9%; branch 4 at q = (2/7, 0, 0), ×6, 54 cm⁻¹, 3.9 km/s, 1.6 ps, 1.8%. The modes nearest Γ also stand for the longer waves that the mesh misses, so their shares, and those of the lowest frequencies, depend on the mesh. The four-phonon rates are sampled at random, so the lifetime and share of a mode that is scattered mostly that way can be far off.", "It would be 19% higher without four-phonon scattering, 1% higher with one isotope of each element, and the same by relaxation times, which treat every collision as resisting the flow. Tunnelling between modes gives 47% of it, or 0.69 W/(m K), which is left out of the shares of the heat above. Our own correction for the longest sound waves, which phono3py's mesh samples poorly, gives 3% of the conductivity. In grains of 100 nm, whose walls scatter every phonon, it is 1.45 W/(m K), or 99% as much. That includes 0.69 W/(m K) of tunnelling, which was calculated again with the walls' scattering added to the modes' widths. Of the heat in those grains, tunnelling aside, half is carried below 188 cm⁻¹ and nine tenths below 549, and the lowest three branches carry 7%. Tunnelling isn't calculated again for the mean values without four-phonon scattering and with one isotope of each element, but is held at 0.69 W/(m K).", "By the fitted force constants, the lowest optical mode at Γ is 15 cm⁻¹, with 67% of its kinetic energy on Tm, 12% on O and 11% on Fe; and the lowest mode of the waves that double the cell, at N, is 33 cm⁻¹, moving the atoms mostly across the wavevector, with 92% of its kinetic energy on Tm. Under 40 cm⁻¹ the fit can be off by tens of cm⁻¹, and can hide a weak instability. A mode can be low because its atoms are heavy, so these shares needn't show which atom is held most loosely.", "At 300 K its phonons are strongly damped. Heat then also shifts their frequencies, which is left out, and can change the value by a third or more. The 4f levels of Tm, which scatter phonons and hold heat in a real crystal, are left out.", "In its harmonic spectrum, by frozen waves, a mode at Γ or on the zone's boundary is too soft, beside the calculation's noise, to be sure of its frequency or that it's real."]}, "run_times": {"this_property": ["Drawing of randomly displaced supercells: 3 s on 4 vCPUs (AMD EPYC).", "Our DFT code, r²SCAN+U single point, 30 runs (spin-polarised): from 71 s (120 atoms, 2×2×2 k-mesh) to 7.2 min (200 atoms, 12 k-points) on 16 vCPUs (AMD EPYC), summing to 78 min.", "Our DFT code, PBEsol+U single point (40 atoms, 3×3×3 k-mesh, spin-polarised): 19 s on 4 vCPUs (AMD EPYC).", "Our DFT code, PBEsol+U single point, 2 runs (40 atoms, spin-polarised): 16 s (5×5×5 k-mesh) and 17 s (128 k-points) on 16 vCPUs.", "Our DFT code, PBEsol+U relaxation (40 atoms, 54 k-points, spin-polarised, 6 steps): 36 s on 16 vCPUs (AMD EPYC).", "Our DFT code, PBEsol+U single point with band energies, 2 runs (40 atoms, 5×5×5 k-mesh, spin-polarised): 24 s (bands at 19 k-points) and 38 s (bands at 37 k-points) on 16 vCPUs (AMD EPYC).", "Our DFT code, PBEsol+U DFPT permittivity and Born charges with their ground state (40 atoms, 5×5×5 k-mesh, 8×8×8 k-mesh for the field's response in a reduced basis, spin-polarised): 9.0 min on 32 vCPUs (AMD EPYC).", "phono3py and FourPhonon, phonon Boltzmann transport with three-phonon scattering and randomly sampled four-phonon processes, after a fit of force constants to given forces (20 atoms, 343 three-phonon q-points): 1.8 min on 16 vCPUs (AMD EPYC).", "Together these used 27 vCPU-hours."]}}